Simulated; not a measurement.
{"formula": "Sr2LaTaO6", "space_group": "C2/m", "property": "refractive index and optical absorption", "method": {"name": "r²SCAN by independent particles, moved to HSE06's gap, without excitons, local fields, phonons or spin–orbit coupling", "program": "dft", "known_error": "In our tests on 54 crystals with direct gaps over 1.2 eV, it missed the refractive index measured below the gap by 3% on average, while Abbe numbers were about a quarter too high, and absorption near the edge was often only half the measured."}, "notes": ["r²SCAN misplaces the f levels of La, so the transitions from or to them are unreliable.", "The onsets share the error of HSE06's gap. In our tests on 35 oxides of early transition metals to which it gave over 4 eV, HSE06's gap was always wider than the measured one, mostly an edge of absorption, by 1.0 eV on average.", "The remaining notes are on the crystal's structure and ground state.", "In a wide-gap oxide of Ti, V, Nb, Ta, Mo or W, the gap in r²SCAN is typically 0 to 15% below the measured edge of absorption, by our tests."], "caution": "Some of these results are doubtful; see the notes after them.", "structure": {"cell": {"a": 10.2, "b": 5.972, "c": 6.017, "beta": 124.05}, "sites": [["Sr", "4i", 0.2455, 0, 0.7243], ["La", "2a", 0, 0, 0], ["Ta", "2d", 0, 0.5, 0.5], ["O", "4i", 0.278, 0, 0.1702], ["O", "8j", 0.0625, 0.2662, 0.3388]], "relaxed_in": "r²SCAN", "starting_structure": "a calculated one from the Alexandria database"}, "values": {"refractive_index_at_long_wavelengths": 1.97, "electronic_permittivity": 3.88, "refractive_index_at_589_nm": 2.01, "refractive_index_at_589_nm_by_polarisation": {"along b": 2.0, "at 6° from a": 2.0, "nearly perpendicular to the ab plane": 2.03}, "birefringence_at_long_wavelengths": 0.025, "birefringence_at_589_nm": 0.027, "abbe_number": 36, "onset_of_direct_absorption_at_1_per_μm_eV": 5.59, "onset_above_band_gap_eV": 0.45, "onset_of_direct_absorption_at_10_per_μm_eV": 5.92, "direct_absorption_at_589_nm_per_μm": 0, "efficiency_of_an_ideal_solar_cell_0.5_μm_thick_by_direct_absorption_percent": 0.0}, "ground_state": {"method": "r²SCAN", "program": "dft", "energy_above_hull_meV_per_atom": 22, "magnetic_order": "none"}, "notes_on_the_results": {"notes": ["Every transition is moved up by 0.98 eV, which makes the least direct gap 5.44 eV, as in HSE06. The band gap in HSE06 is 5.14 eV, and without phonons nothing is absorbed between the two.", "The transition across r²SCAN's least direct gap, at Γ, is weak: its Kane energy 2|p|²/m is 0.24 eV, as a mean over polarisations. That is summed over the 2 transitions within about 0.03 eV of the lowest. The first transition at that point whose mean Kane energy is 1 eV or more lies 0.52 eV higher.", "The polarisations' onsets lie close together: their spread, from where one reaches 1 per μm to where all do, is 0.07 eV.", "Up to 12 eV, the mean ε₂, smoothed by 0.1 eV, has peaks of 6.6 at 6.8 eV, 5.5 at 7.6 eV and 4.8 at 9.5 eV.", "Spin–orbit coupling, which is left out, narrows the least direct gap by 0.08 eV, and may move the onsets by as much.", "The remaining notes are on the crystal's structure and ground state.", "Another structure of this formula, one built by analogy with a form of Sr₂NdTaO₆, in space group P2_1/c, lies 16 meV per atom below the crystal."]}, "run_times": {"this_property": ["HSE06 single point with band energies (10 atoms, 36 k-points, bands at 6 k-points): 10 s on 16 vCPUs (AMD EPYC).", "r²SCAN single point with independent-particle optics (10 atoms, 5×5×5 k-mesh, 100 bands, k·p interpolation between the k-points): 54 s on 4 vCPUs (AMD EPYC).", "r²SCAN single point with independent-particle optics (10 atoms, 5×5×5 k-mesh, 1 k-point for the optics, 46 empty bands): 19 s on 4 vCPUs (AMD EPYC).", "Together these used 7.5 vCPU-minutes."]}}